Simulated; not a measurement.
{"formula": "CaAu2", "space_group": "P6_3/mmc", "property": "orbital make-up of the electronic states", "method": {"name": "r²SCAN, with Löwdin's projections of the states", "program": "our DFT code", "known_error": "In our tests on 61 crystals, our DFT code and VASP agreed within 0.05 eV on a centre and 1 point on a share nine times in ten, but another choice of orbitals often changes a share by 10 to 60% of itself, and typically moves a centre by 0.1 eV, or by 0.3 for an early metal's d and 0.7 for a metal's p."}, "notes": ["Our DFT code projects the states on free atoms' orbitals, made orthogonal by Löwdin's method, and our own script averages over energy, so counts and shares are approximate.", "A shell's centre is the mean energy of the middle 80% of its filled states, over all its element's atoms, and its marks are the means around their 10% and 90% points. Its count includes its share of the bonds, so a formally empty shell has one too.", "Energies are from the Fermi level, and states are counted down to −12 eV. A shell may have gaps between its marks, so its centre is a mean and needn't be a level. Weight in a distant band can pull a mark far out, and the centre too.", "Densities of states are of both spins, and are converged to about 5%, except beside narrow peaks and in dips. Those at the Fermi level are averaged over about 0.1 eV, so beside a steep edge they take in its tail.", "The empty d shell of Ca is projected on for the shares, and not for the counts.", "The d shell of Ca is wide enough to take in part of the neighbours' states, so its weight at the Fermi level can be too high.", "These states are calculated without spin–orbit coupling, which would split Au 5d."], "caution": "Some of these results are doubtful; see the notes after them.", "structure": {"cell": {"a": 4.677, "c": 7.157}, "sites": [["Ca", "2b", 0, 0, 0.25], ["Au", "4f", "1/3", "2/3", 0.027]], "relaxed_in": "r²SCAN", "starting_structure": "a calculated one from the Alexandria database"}, "values": {"filled_shells": {"Au 5d": {"electrons_per_atom": 9.8, "centre_eV": -4.49, "lower_mark_eV": -5.8, "upper_mark_eV": -3.0}}, "states_at_the_fermi_level_per_eV_per_atom": 0.32, "mean_states_per_eV_per_atom_in_ranges_from_the_fermi_level": {"−1.5 to 0 eV": 0.24, "−0.3 to 0 eV": 0.28, "0 to 0.3 eV": 0.32, "0 to 1.5 eV": 0.5}, "shares_at_the_fermi_level_percent": {"Ca 3d": 26, "Au 5d": 10, "the rest": 64}, "states_at_the_fermi_level_per_eV_per_atom_of_its_element": {"Ca 3d": 0.25, "Au 5d": 0.048}}, "ground_state": {"method": "r²SCAN", "program": "our DFT code", "energy_above_hull_meV_per_atom": 14, "magnetic_order": "none"}, "notes_on_the_results": {"notes": ["Within 1.5 eV of the Fermi level the density of states, per eV and atom and averaged over about 0.1 eV, is highest (0.67) at +0.80 eV. Within 1.5 eV of the Fermi level it is lowest (0.20) at −0.60 eV.", "The rest of the states lies in shells that aren't named, such as most elements' outer s, or in no orbital, as between the atoms. At the Fermi level it is so large that the named shells are a poor description. Most metals' empty p shells aren't projected on, so their neighbours' counts and shares take in part of that weight.", "The remaining notes are on the crystal's structure and ground state.", "The crystal lies 14 meV per atom above another structure of this formula, a measured one (COD 1510368) in space group Imma."]}, "run_times": {"this_property": ["Our DFT code, r²SCAN single point with density of states, 2 runs (6 atoms, 405 k-points, 2,304-point k-mesh for the density of states): 25 to 26 s each on 4 vCPUs (AMD EPYC).", "Of these, the runs added for the analysis of the shells (methods run: r²SCAN) used 1.7 vCPU-minutes.", "Of these, the runs added for the analysis of the Fermi level (methods run: r²SCAN) used 1.7 vCPU-minutes.", "A calculation may also rest on runs that weren't added for it."]}}